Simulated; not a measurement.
{"formula": "Na3AgS2", "space_group": "Ibam", "property": "effective masses", "method": {"name": "r²SCAN without spin–orbit coupling or phonons, as the bare bands' conductivity masses, averaged over each edge's carriers at 300 K", "program": "The DFT code and BoltzTraP2 26.3.1", "known_error": "In our tests against HSE06 with spin–orbit coupling, r²SCAN's mean masses were 8% off for the electrons of 12 semiconductors and 13% off for the holes of nine, which were mostly too light."}, "notes": ["A carrier's mass is the harmonic mean over directions.", "The distance to the next band is the least at one k-point, among the states within 0.1 eV of the edge.", "Coordinates of k are in the reciprocal axes of the conventional cell.", "The remaining notes are on the crystal's structure and ground state.", "r²SCAN puts Cu's and Ag's filled d levels too high, so such a compound's gap is typically 0.6 to 1.1 eV too narrow, and can close."], "caution": "The crystal's structure or ground state is in some doubt; see the notes after the results.", "values": {"electron_mass_mₑ": 0.43, "electron_masses_by_direction_mₑ": {"along a": 0.37, "along b": 0.44, "along c": 0.48}, "electron_density_of_states_mass_mₑ": 0.42, "effective_density_of_conduction_states_at_300_K_per_cm3": 6.8e+18, "conduction_bottom_at": "Γ", "distance_to_the_next_conduction_band_eV": 0.72, "hole_mass_mₑ": 1.6, "hole_masses_by_direction_mₑ": {"along b": 1.4, "along a": 1.5, "along c": 1.9}, "hole_density_of_states_mass_mₑ": 2.7, "effective_density_of_valence_states_at_300_K_per_cm3": 1.1e+20, "valence_top_at": "zone-boundary point k = (0.5, 0.5, 0)", "distance_to_the_next_valence_band_eV": 0.03}, "structure": {"cell": {"a": 6.4, "b": 12.566, "c": 6.876}, "sites": [["Na", "4a", 0, 0, 0.25], ["Na", "8g", 0, 0.2665, 0.25], ["Ag", "4d", 0.5, 0, 0], ["S", "8j", 0.2302, 0.1313, 0]], "relaxed_in": "r²SCAN", "starting_structure": "a measured one from the Crystallography Open Database"}, "ground_state": {"method": "r²SCAN", "program": "dft", "energy_above_hull_meV_per_atom": 0, "magnetic_order": "none"}, "notes_on_the_results": {"notes": ["The remaining notes are on the crystal's structure and ground state.", "Learned potentials relaxed some other structures of this formula and put them higher, and DFT didn't calculate them, so one may still be lower."]}, "run_times": {"this_property": ["r²SCAN single point with band energies, 2 runs (12 atoms, 32 k-points): 12 s (bands at 40 k-points) and 17 s (bands at 51 k-points) on 4 vCPUs (AMD EPYC).", "r²SCAN single point with band energies, 4 runs (12 atoms, 32 k-points): from 10 s to 18 s (both of those: bands at 320 k-points) on 16 vCPUs (AMD EPYC), summing to 57 s.", "BoltzTraP2, band interpolation and Boltzmann transport (12 atoms, 7 bands, 563 irreducible k-points): 11 s on 4 vCPUs (AMD EPYC).", "Together these used 18 vCPU-minutes."]}}